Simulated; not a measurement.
{"formula": "YRu6As4", "space_group": "P-6m2", "property": "electric field gradients and quadrupole couplings", "method": {"name": "r²SCAN", "program": "dft", "known_error": "In our tests on 74 crystals, 83 quadrupole couplings of various elements lay typically 10% from the measured ones, and within 25% four times in five, though small ones can be far off."}, "notes": ["The gradients are for atoms at rest. Vzz is the tensor's principal value of largest size. A coupling is the size of eQVzz/h, for the isotope's tabulated quadrupole moment Q (Stone, IAEA, INDC(NDS)-0833, 2021). A site's number counts its element's sites in the structure's order."], "caution": "Some of these results are doubtful; see the notes after them.", "values": {"sites": {"Y": {"Vzz_1e21_V_per_m2": -2.59, "asymmetry": 0.0}, "Ru1": {"Vzz_1e21_V_per_m2": -6.53, "asymmetry": 0.5, "isotope": "101Ru", "quadrupole_coupling_size_MHz": 72.7, "highest_NQR_line_MHz": 20.8}, "Ru2": {"Vzz_1e21_V_per_m2": -3.01, "asymmetry": 0.19, "isotope": "101Ru", "quadrupole_coupling_size_MHz": 33.5, "highest_NQR_line_MHz": 9.98}, "As1": {"Vzz_1e21_V_per_m2": 1.74, "asymmetry": 0.0, "Vzz_axis": "along c", "isotope": "75As", "quadrupole_coupling_size_MHz": 13.1, "highest_NQR_line_MHz": 6.55}, "As2": {"Vzz_1e21_V_per_m2": -5.99, "asymmetry": 0.61, "Vzz_axis": "at right angles to c", "isotope": "75As", "quadrupole_coupling_size_MHz": 45.1, "highest_NQR_line_MHz": 23.9}}}, "structure": {"cell": {"a": 7.126, "c": 3.831}, "sites": [["Y", "1a", 0, 0, 0], ["Ru", "3j", 0.5358, 0.4642, 0], ["Ru", "3k", 0.2008, 0.7992, 0.5], ["As", "1c", "1/3", "2/3", 0], ["As", "3k", 0.8109, 0.1891, 0.5]], "relaxed_in": "r²SCAN", "starting_structure": "a calculated one from the Alexandria database"}, "ground_state": {"method": "r²SCAN", "program": "dft", "energy_above_hull_meV_per_atom": 19, "magnetic_order": "none"}, "notes_on_the_results": {"notes": ["By Löwdin's projections, As1's p orbital along the axis of Vzz holds 1.10 electrons, and the two across it 1.15 each on average; As2's p orbital along the axis of Vzz holds 1.18 electrons, and the two across it 1.15 each on average. These counts move charge from anions to cations, so they compare only between sites with like neighbours, and to about 0.03 electron. In our tests an imbalance of under 0.2 electron followed the gradient poorly.", "At Y, Ru1 and Ru2, a coarser mesh of k-points may change the gradient by up to a quarter, or by 0.04 × 10²¹ V/m² where it is small."]}, "run_times": {"this_property": ["r²SCAN single point with electric field gradients, 2 runs (11 atoms): 36 s (637 k-points) and 61 s (1,377 k-points) on 4 vCPUs (Intel Xeon).", "r²SCAN single point (11 atoms, 637 k-points): 41 s on 4 vCPUs (AMD EPYC).", "Together these used 9.2 vCPU-minutes."]}}